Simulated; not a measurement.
{"formula": "Ti2PdC", "space_group": "R3m", "property": "magnetic ground state among collinear orders", "method": {"name": "r²SCAN", "program": "dft", "known_error": "On metals with no moment on V to Ni or in an f shell in our tests, it told rightly whether a magnet has a net moment or is an antiferromagnet in 4 of 7, gave moments to 7 of 18 that have no magnetic order, and made weak magnets' moments several times too large. Its competing phases and elements may have used any of our builds. Put on one zero, their energies agreed within 0.13 meV per atom in nine of ten, but about one magnetic run in fifty ended in another state."}, "notes": ["The moments are spins alone, and a site's is that within a sphere whose radius is about 0.4 of its atom's shortest bond.", "A label such as Ti1 counts that element's sites, in the structure's order.", "The polarisation is averaged over about 0.1 eV."], "caution": "Some of these results are doubtful; see the notes after them.", "structure": {"cell": {"a": 3.027, "c": 19.86}, "sites": [["Ti", "3a", 0, 0, 0], ["Ti", "3a", 0, 0, 0.2149], ["Pd", "3a", 0, 0, 0.4409], ["C", "3a", 0, 0, 0.608]], "relaxed_in": "r²SCAN", "starting_structure": "a calculated one from the Alexandria database"}, "values": {"magnetic_order": "ferromagnetic", "kind_of_order_is_decided_in_this_method": false, "net_moment_μB_per_formula_unit": 0.39, "magnetisation_T": 0.086, "site_moments_μB": {"Ti1": 0.06, "Ti2": 0.13}, "spin_polarisation_at_fermi_level_percent": 29, "list_of_orders": [{"order": "parallel spins", "energy_meV_per_magnetic_atom": -3.9}, {"order": "no moments", "energy_meV_per_magnetic_atom": 0}]}, "ground_state": {"method": "r²SCAN", "program": "dft", "energy_above_hull_meV_per_atom": 66}, "notes_on_the_results": {"notes": ["By their coarse meshes of k-points, the list's energies can be several meV off.", "The magnetic order is undecided, since the lowest states are too close to rank with confidence. One of them has no moments, and the values are for another. DFT often gives a metal weak moments that the real one lacks, so this one's may not be real.", "This is the lowest state found from seven collinear starts. The list's distances and energies, per magnetic atom, are from rougher runs with fewer k-points, on the structure relaxed from parallel spins. With the two compared states relaxed and with the full k-points, the best other state lies 3.2 meV per magnetic atom higher. The atoms that count as magnetic here are half of the Ti."]}}